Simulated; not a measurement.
{"formula": "AuInSnSe3", "space_group": "Cmcm", "property": "electric field gradients and quadrupole couplings", "method": {"name": "r²SCAN+rVV10", "program": "dft", "known_error": "These runs use's own PAW data, which differ from the ground state's."}, "notes": ["The gradients are for atoms at rest. Vzz is the tensor's principal value of largest size. A coupling is the size of eQVzz/h, for the isotope's tabulated quadrupole moment Q (Stone, IAEA, INDC(NDS)-0833, 2021). A site's number counts its element's sites in the structure's order.", "Spin–orbit coupling is left out, which can move the gradients at and beside Au, In and Sn. In our tests it moved some heavy elements' by next to nothing, and Bi's in Bi₂Se₃ by over half."], "caution": "The crystal's structure or ground state is in some doubt; see the notes after the results.", "structure": {"cell": {"a": 3.977, "b": 14.093, "c": 10.732}, "sites": [["Au", "4c", 0, 0.339, 0.25], ["In", "4a", 0, 0, 0], ["Sn", "4c", 0, 0.6898, 0.25], ["Se", "4c", 0, 0.0508, 0.25], ["Se", "8f", 0, 0.3671, 0.0232]], "relaxed_in": "r²SCAN+rVV10", "starting_structure": "a calculated one from the Open Quantum Materials Database"}, "values": {"sites": {"Au": {"Vzz_1e21_V_per_m2": -35.9, "asymmetry": 0.1, "Vzz_axis": "along c (towards a neighbouring Se)", "isotope": "197Au", "quadrupole_coupling_size_MHz": 475, "highest_NQR_line_MHz": 238}, "In": {"Vzz_1e21_V_per_m2": 7.82, "asymmetry": 0.17, "isotope": "115In", "quadrupole_coupling_size_MHz": 146, "highest_NQR_line_MHz": 24.3}, "Sn": {"Vzz_1e21_V_per_m2": 17.8, "asymmetry": 0.46}, "Se1": {"Vzz_1e21_V_per_m2": 1.37, "asymmetry": 0.12}, "Se2": {"Vzz_1e21_V_per_m2": 13.5, "asymmetry": 0.26}}}, "ground_state": {"method": "r²SCAN+rVV10", "program": "dft", "energy_above_hull_meV_per_atom": 29, "magnetic_order": "none"}, "notes_on_the_results": {"notes": ["By Löwdin's projections in the DFT code, Au's d orbitals hold 9.66 electrons, and dxy + dx²−y² − (dxz + dyz)/2 − dz² is +0.15, with z along the axis of Vzz. These counts move charge from anions to cations, so they compare only between sites with like neighbours, and to about 0.03 electron. A positive imbalance makes Vzz more positive, but uneven p orbitals, which aren't counted, often outweigh it.", "The gradient at Au is less sure than the known error says. Those of linear gold(I) were 11 to 38% too small, and those of square-planar gold(III) up to 1.9 mm/s off, most of all where the measured one is near zero.", "The remaining notes are on the crystal's structure and ground state.", "In r²SCAN+rVV10, a gap as narrow as this crystal's is often half the real one, or less."]}, "run_times": {"this_property": ["r²SCAN+rVV10 single point with electric field gradients (12 atoms, 144 k-points): 60 s on 4 vCPUs (Intel Xeon).", "r²SCAN+rVV10 single point (12 atoms, 144 k-points): 39 s on 4 vCPUs (AMD EPYC).", "Together these used 6.6 vCPU-minutes."]}}